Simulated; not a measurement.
{"formula": "MgPdGa", "space_group": "P-62m", "property": "pair of antisites", "of": {"defect": "Ga and Mg on each other's sites", "charge": 0}, "method": {"name": "r²SCAN supercell, relaxed in a fixed cell", "program": "dft", "known_error": "It wasn't checked against measurement; in our tests larger cells changed it by up to 0.52 eV, and may change it by more where the two atoms aren't neighbours or leave their sites."}, "notes": ["Two nearby atoms of unlike elements, from among Ga, Mg and Pd, were exchanged in a supercell of 54 atoms that repeats every 9.7 Å, and all atoms were relaxed in the fixed cell.", "An element's sites are numbered in the order in which the structure lists them."], "caution": "The crystal's structure or ground state is in some doubt; see the notes after the results.", "values": {"energy_to_exchange_two_nearby_atoms_eV": 0.55}, "structure": {"cell": {"a": 7.323, "c": 3.153}, "sites": [["Mg", "3f", 0.3823, 0, 0], ["Pd", "1a", 0, 0, 0], ["Pd", "2d", "1/3", "2/3", 0.5], ["Ga", "3g", 0.7131, 0, 0.5]], "relaxed_in": "r²SCAN", "starting_structure": "a calculated one from the Alexandria database"}, "ground_state": {"method": "r²SCAN", "program": "dft", "energy_above_hull_meV_per_atom": 20, "magnetic_order": "none"}, "notes_on_the_results": {"notes": ["The cheapest pair is Ga–Mg (2.89 Å), whose exchange takes 0.55 eV.", "The mean distance to the atoms that were nearest to each site goes from 2.71 to 2.78 Å with Mg on Ga's site (1 Mg, 1 Ga and 4 Pd, which end at 2.67 to 2.99 Å) and from 2.87 to 2.84 Å with Ga on Mg's site (5 Pd, 1 Mg and 5 Ga, which end at 2.69 to 2.98 Å).", "A learned potential (PET-OMat) gave DFT its first guesses, and found no other low minimum by pushing the atoms around this pair, leaving aside any in which it goes back. Also relaxed: Ga–Mg (2.98 Å), 0.04 eV higher; Ga–Pd2 (2.63 Å), 0.15 eV higher; Ga–Pd1 (2.63 Å), 0.27 eV higher; Mg–Pd2 (2.77 Å), 0.81 eV higher; Mg–Pd1 (2.80 Å), 0.84 eV higher. Part of that comparison is only on the relaxation's coarser k-points.", "The remaining notes are on the crystal's structure and ground state.", "The crystal lies 20 meV per atom above another structure of this formula, one built by analogy with a form of LiPdGa, in space group Pnma."]}, "run_times": {"this_property": ["The learned potential PET-OMat, relaxations of a supercell with an antisite pair (54 atoms, 6 defect positions): 23 s on 16 vCPUs (Intel Xeon).", "r²SCAN relaxation in a fixed cell, 7 runs (54 atoms, 3×3×3 k-mesh): from 53 s (5 steps) to 2.4 min (4 steps) on 16 vCPUs, summing to 11 min.", "r²SCAN single point, 15 runs: from 64 s (54 atoms, 3×3×3 k-mesh, spin-polarised) to 6.8 min (54 atoms, 175 k-points) on 16 vCPUs, summing to 40 min.", "r²SCAN single point (9 atoms, 162 k-points): 13 s on 4 vCPUs (Intel Xeon).", "Together these used 14 vCPU-hours.", "Its runs, timed or not, include those on the perfect crystal."]}}